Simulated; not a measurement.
{"formula": "HgRe2O8", "space_group": "P-3", "property": "Bader charges", "method": {"name": "r²SCAN+rVV10, with Bader's analysis of the density", "program": "our DFT code", "known_error": "In our tests on over 100 crystals, our DFT code's and VASP's mean charges of an element differed by 0.01 e in the median, and by about 0.3 e at most, in perchlorates, where our DFT code's match a calculation with all the electrons."}, "notes": ["Sites are numbered by element in the order of the structure's list, and are given only where an element's atoms differ by 0.05 e or more.", "A Bader charge is not an oxidation state: in a salt it's usually smaller, and in an alloy it also counts how the atoms share the space.", "Our own script averages the atoms' charges, and gives any maximum of the density on a bond between two like atoms of a non-metal or metalloid to those atoms.", "The values leave out spin–orbit coupling.", "The remaining notes are on the crystal's structure and ground state.", "The gap in r²SCAN+rVV10 is typically 20 to 30% too narrow, by our tests."], "caution": "The crystal's structure or ground state is in some doubt; see the notes after the results.", "structure": {"cell": {"a": 5.468, "c": 7.338}, "sites": [["Hg", "1a", 0, 0, 0], ["Re", "2d", "1/3", "2/3", 0.2673], ["O", "2d", "1/3", "2/3", 0.499], ["O", "6g", 0.0439, 0.3575, 0.1878]], "relaxed_in": "r²SCAN+rVV10", "starting_structure": "a calculated one, made by putting other elements into a structure from the Materials Project or the Crystallography Open Database and relaxing it with the learned potential PET-OMat"}, "values": {"mean_charges_e": {"Hg": 1.33, "Re": 2.94, "O": -0.9}, "charges_of_unlike_sites_e": {"O1": -0.83, "O2": -0.92}, "mean_basin_volumes_Å3": {"Hg": 17.4, "Re": 12.2, "O": 17.4}}, "ground_state": {"method": "r²SCAN+rVV10", "program": "our DFT code", "energy_above_hull_meV_per_atom": 40, "magnetic_order": "none"}, "notes_on_the_results": {"notes": ["The basins leave out 5% of the cell, where the density is under 0.001 electrons per bohr³.", "The remaining notes are on the crystal's structure and ground state.", "The crystal's relaxation moved far from the starting structure.", "The crystal lies 40 meV per atom above another structure of this formula, one built by analogy with a form of PbRe₂O₈, in space group P31m."]}, "run_times": {"this_property": ["Our DFT code, r²SCAN+rVV10 single point with Bader charges (11 atoms, 192 k-points): 29 s on 4 vCPUs (Intel Xeon)."]}}